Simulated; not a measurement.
{"formula": "CaYPd4Al2", "space_group": "P-6m2", "property": "orbital make-up of the electronic states", "method": {"name": "r²SCAN, with Löwdin's projections of the states", "program": "our DFT code", "known_error": "In our tests on 61 crystals, our DFT code and VASP agreed within 0.05 eV on a centre and 1 point on a share nine times in ten, but another choice of orbitals often changes a share by 10 to 60% of itself, and typically moves a centre by 0.1 eV, or by 0.3 for an early metal's d and 0.7 for a metal's p."}, "notes": ["Our DFT code projects the states on free atoms' orbitals, made orthogonal by Löwdin's method, and our own script averages over energy, so counts and shares are approximate.", "A shell's centre is the mean energy of the middle 80% of its filled states, over all its element's atoms, and its marks are the means around their 10% and 90% points. Its count includes its share of the bonds, so a formally empty shell has one too.", "Energies are from the Fermi level, and states are counted down to −12 eV, or −17 for Y 4d and Al 3p. A shell may have gaps between its marks, so its centre is a mean and needn't be a level. Weight in a distant band can pull a mark far out, and the centre too.", "Densities of states are of both spins, and are converged to about 5%, except beside narrow peaks and in dips. Those at the Fermi level are averaged over about 0.1 eV, so beside a steep edge they take in its tail.", "The rest of the states lies in shells that aren't named, such as most elements' outer s, or in no orbital, as between the atoms. Most metals' empty p shells aren't projected on, so their neighbours' counts and shares take in part of that weight.", "The empty d shell of Ca is projected on for the shares, and not for the counts.", "The d shells of Ca and Y are wide enough to take in part of the neighbours' states, so their weight in the filled states and at the Fermi level can be too high."], "structure": {"cell": {"a": 4.332, "c": 9.39}, "sites": [["Ca", "1a", 0, 0, 0], ["Y", "1d", "1/3", "2/3", 0.5], ["Pd", "2g", 0, 0, 0.3296], ["Pd", "2h", "1/3", "2/3", 0.1854], ["Al", "2i", "2/3", "1/3", 0.254]], "relaxed_in": "r²SCAN", "starting_structure": "a calculated one from the Open Quantum Materials Database"}, "values": {"filled_shells": {"Y 4d": {"electrons_per_atom": 1.9, "centre_eV": -2.66, "lower_mark_eV": -5.6, "upper_mark_eV": -0.3}, "Pd 4d": {"electrons_per_atom": 9.4, "centre_eV": -3.42, "lower_mark_eV": -4.8, "upper_mark_eV": -2.2}, "Al 3p": {"electrons_per_atom": 2.2, "centre_eV": -2.99, "lower_mark_eV": -5.1, "upper_mark_eV": -0.4}}, "states_at_the_fermi_level_per_eV_per_atom": 0.49, "mean_states_per_eV_per_atom_in_ranges_from_the_fermi_level": {"−1.5 to 0 eV": 0.38, "−0.3 to 0 eV": 0.45, "0 to 0.3 eV": 0.52, "0 to 1.5 eV": 0.5}, "shares_at_the_fermi_level_percent": {"Al 3p": 35, "Y 4d": 19, "Pd 4d": 16, "Ca 3d": 8, "the rest": 21}, "states_at_the_fermi_level_per_eV_per_atom_of_its_element": {"Ca 3d": 0.33, "Y 4d": 0.75, "Pd 4d": 0.16, "Al 3p": 0.69}}, "ground_state": {"method": "r²SCAN", "program": "our DFT code", "energy_above_hull_meV_per_atom": 31, "magnetic_order": "none"}, "notes_on_the_results": {"notes": ["Within 1.5 eV of the Fermi level the density of states, per eV and atom and averaged over about 0.1 eV, is highest (0.69) at the upper end of that range. Within 1.5 eV of the Fermi level it is lowest (0.29) at +0.95 eV."]}, "run_times": {"this_property": ["Our DFT code, r²SCAN single point with density of states, 2 runs (8 atoms, 400 k-points, 2,268-point k-mesh for the density of states): 49 to 59 s each on 4 vCPUs (AMD EPYC).", "Of these, the runs added for the analysis of the shells (methods run: r²SCAN) used 3.9 vCPU-minutes.", "Of these, the runs added for the analysis of the Fermi level (methods run: r²SCAN) used 3.3 vCPU-minutes.", "A calculation may also rest on runs that weren't added for it."]}}